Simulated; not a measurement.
{"formula": "K3LiPa2S6", "space_group": "C2/m", "property": "orbital make-up of the electronic states", "method": {"name": "r²SCAN+rVV10, with Löwdin's projections of the states", "program": "our DFT code", "known_error": "In our tests on 61 crystals, our DFT code and VASP agreed within 0.05 eV on a centre and 1 point on a share nine times in ten, but another choice of orbitals often changes a share by 10 to 60% of itself, and typically moves a centre by 0.1 eV, or by 0.3 for an early metal's d and 0.7 for a metal's p."}, "notes": ["Our DFT code projects the states on free atoms' orbitals, made orthogonal by Löwdin's method, and our own script averages over energy, so counts and shares are approximate.", "A shell's centre is the mean energy of the middle 80% of its filled states, over all its element's atoms, and its marks are the means around their 10% and 90% points. Its count includes its share of the bonds, so a formally empty shell has one too.", "Energies are from the valence-band top, and states are counted down to −12 eV, or −17 for K 3p, Pa 6d and S 3p. A shell may have gaps between its marks, so its centre is a mean and needn't be a level. Weight in a distant band can pull a mark far out, and the centre too.", "In reality the 5f states of Pa are much changed by spin–orbit coupling and by correlation, which are left out, so their figures are only a rough guide.", "The shares of the highest filled and the lowest empty state are means over any states that are degenerate with them. Those within 0.3 eV can differ, since a flatter band nearby can outweigh that state.", "The rest of the states lies in shells that aren't named, such as most elements' outer s, or in no orbital, as between the atoms. Most metals' empty p shells aren't projected on, so their neighbours' counts and shares take in part of that weight.", "The d shell of Pa is wide enough to take in part of the neighbours' states, so its weight in the filled states can be too high.", "The remaining notes are on the crystal's structure and ground state.", "Few compounds of Pa have been made, so a missing competing phase is likelier than usual.", "A partly filled 5f shell has several states in r²SCAN, and a calculation can end in one that is up to 0.1 eV per atom above the lowest, with another gap and another ranking of the magnetic orders.", "r²SCAN puts the filled 5f levels of protactinium too high and the empty ones too low, so the real gap may be much wider than r²SCAN's.", "With spin–orbit coupling a gap in r²SCAN+rVV10 is usually too narrow, so it needn't be nearer the real one than the gap without.", "r²SCAN+rVV10 can choose the wrong magnetic order, or give one to a crystal that really has none."], "caution": "The crystal's structure or ground state is in some doubt; see the notes after the results.", "values": {"filled_shells": {"K 3p": {"electrons_per_atom": 6.0, "centre_eV": -14.74, "lower_mark_eV": -14.9, "upper_mark_eV": -14.5}, "Pa 6d": {"electrons_per_atom": 2.4, "centre_eV": null, "lower_mark_eV": null, "upper_mark_eV": -3.2}, "Pa 5f": {"electrons_per_atom": 1.8, "centre_eV": -1.23, "lower_mark_eV": -3.3, "upper_mark_eV": 0.0}, "S 3p": {"electrons_per_atom": 4.8, "centre_eV": -3.38, "lower_mark_eV": -4.5, "upper_mark_eV": -2.6}}, "shares_within_0.3_eV_of_the_valence_band_top_percent": {"Pa 5f": 98, "Pa 6d": 1, "S 3p": 1, "the rest": 1}, "shares_within_0.3_eV_of_the_conduction_band_bottom_percent": {"Pa 5f": 71, "Pa 6d": 19, "S 3p": 4, "the rest": 7}, "shares_of_the_highest_filled_state_percent": {"Pa 5f": 98, "S 3p": 1, "Pa 6d": 1}, "shares_of_the_lowest_empty_state_percent": {"Pa 6d": 46, "Pa 5f": 35, "S 3p": 6, "the rest": 13}}, "structure": {"cell": {"a": 7.065, "b": 12.243, "c": 7.601, "beta": 107.89}, "sites": [["K", "2a", 0, 0, 0], ["K", "4g", 0, 0.3402, 0], ["Li", "2d", 0, 0.5, 0.5], ["Pa", "4h", 0, 0.1672, 0.5], ["S", "4i", 0.2235, 0, 0.7026], ["S", "8j", 0.2417, 0.3269, 0.7064]], "relaxed_in": "r²SCAN+rVV10", "starting_structure": "a calculated one from the Alexandria database"}, "ground_state": {"method": "r²SCAN+rVV10", "program": "our DFT code", "energy_above_hull_meV_per_atom": 8, "magnetic_order": "antiferromagnetic"}, "notes_on_the_results": {"notes": ["Part of Pa 6d lies far down, among the s bands, which pull its lower mark down to −13.2 eV, and can pull its centre too, which comes out at −5.46 eV, so neither is given as a value.", "The highest energy at which K 3p holds most of the states is −14.58 eV, and the next band begins 0.80 eV above that.", "The remaining notes are on the crystal's structure and ground state.", "The ground state's moments on protactinium are the spins alone, without the orbital moments that spin–orbit coupling brings. The real moments on protactinium, and their order, may be quite different, or they may vanish."]}, "run_times": {"this_property": ["Our DFT code, r²SCAN+rVV10 single point with density of states (12 atoms, 100 k-points, 800-point k-mesh for the density of states, spin-polarised): 3.4 min on 16 vCPUs (Intel Xeon)."]}}